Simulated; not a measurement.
{"formula": "Cu7Ag", "space_group": "Cmmm", "property": "electric field gradients and quadrupole couplings", "method": {"name": "r²SCAN", "program": "dft", "known_error": "In our tests on 74 crystals, 83 quadrupole couplings of various elements lay typically 10% from the measured ones, and within 25% four times in five, though small ones can be far off."}, "notes": ["The gradients are for atoms at rest. Vzz is the tensor's principal value of largest size. A coupling is the size of eQVzz/h, for the isotope's tabulated quadrupole moment Q (Stone, IAEA, INDC(NDS)-0833, 2021). A site's number counts its element's sites in the structure's order."], "caution": "Some of these results are doubtful; see the notes after them.", "values": {"sites": {"Cu1": {"Vzz_1e21_V_per_m2": 0.22, "asymmetry": 0.1, "Vzz_axis": "along c (towards a neighbouring Cu)", "isotope": "63Cu", "quadrupole_coupling_size_MHz": 1.15, "highest_NQR_line_MHz": 0.576}, "Cu2": {"Vzz_1e21_V_per_m2": 0.12, "asymmetry": 0.43, "Vzz_axis": "along b", "isotope": "63Cu", "quadrupole_coupling_size_MHz": 0.662, "highest_NQR_line_MHz": 0.341}, "Cu3": {"Vzz_1e21_V_per_m2": 0.04, "asymmetry": 0.87, "Vzz_axis": "along c (towards a neighbouring Cu)", "isotope": "63Cu", "quadrupole_coupling_size_MHz": 0.22, "highest_NQR_line_MHz": 0.123}, "Ag": {"Vzz_1e21_V_per_m2": 1.13, "asymmetry": 0.68}}}, "structure": {"cell": {"a": 5.258, "b": 14.153, "c": 2.625}, "sites": [["Cu", "2a", 0, 0, 0], ["Cu", "4i", 0, 0.254, 0], ["Cu", "8q", 0.2368, 0.1312, 0.5], ["Ag", "2b", 0.5, 0, 0]], "relaxed_in": "r²SCAN", "starting_structure": "a calculated one from the Open Quantum Materials Database"}, "ground_state": {"method": "r²SCAN", "program": "dft", "energy_above_hull_meV_per_atom": 57, "magnetic_order": "none"}, "notes_on_the_results": {"notes": ["At Cu1, a coarser mesh of k-points changes the gradient by 14%.", "At Cu2, a coarser mesh of k-points changes the gradient by 20%.", "At Cu3, a coarser mesh of k-points changes the gradient by 35%.", "By Löwdin's projections, Cu1's d orbitals hold 9.81 electrons, and dxy + dx²−y² − (dxz + dyz)/2 − dz² is 0.00, with z along the axis of Vzz; Cu2's d orbitals hold 9.81 electrons, and dxy + dx²−y² − (dxz + dyz)/2 − dz² is 0.00, with z along the axis of Vzz; Cu3's d orbitals hold 9.81 electrons, and dxy + dx²−y² − (dxz + dyz)/2 − dz² is 0.00, with z along the axis of Vzz. These counts move charge from anions to cations, so they compare only between sites with like neighbours, and to about 0.03 electron. A positive imbalance makes Vzz more positive, but uneven p orbitals, which aren't counted, often outweigh it.", "At Ag, a coarser mesh of k-points may change the gradient by up to a quarter, or by 0.04 × 10²¹ V/m² where it is small.", "Where the asymmetry is near 1, Vzz's sign and axis say little.", "The remaining notes are on the crystal's structure and ground state.", "Another structure of this formula, one from OQMD in space group Pmmm, lies 6 meV per atom below the crystal."]}, "run_times": {"this_property": ["r²SCAN single point with electric field gradients, 2 runs (8 atoms): 19 s (1,944 k-points) and 29 s (4,224 k-points) on 16 vCPUs (AMD EPYC).", "r²SCAN single point (8 atoms, 880 k-points): 47 s on 4 vCPUs (AMD EPYC).", "Together these used 16 vCPU-minutes."]}}